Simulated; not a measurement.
{"formula": "K5H3S5O14", "space_group": "C2/m", "property": "band gap", "method": {"name": "HSE06, without phonons or spin–orbit coupling, but for the values that name the coupling", "program": "dft", "known_error": "In our tests on crystals other than halides to which it gave 4 to 6 eV, HSE06 missed 14 measured band gaps by 0.4 eV on average, nearly always too narrow, and 28 edges of absorption by as much, either way."}, "notes": ["Coordinates of k are in the reciprocal axes of the conventional cell."], "structure": {"cell": {"a": 20.554, "b": 5.865, "c": 14.576, "beta": 103.29}, "sites": [["K", "2a", 0, 0, 0], ["K", "2c", 0, 0, 0.5], ["K", "4i", 0.2076, 0, 0.1294], ["K", "4i", 0.2204, 0, 0.6146], ["K", "4i", 0.4164, 0, 0.2856], ["K", "4i", 0.4218, 0, 0.8016], ["H", "4i", 0.1185, 0, 0.87], ["H", "4i", 0.3337, 0, 0.0461], ["H", "4i", 0.4007, 0, 0.5794], ["S", "4i", 0.0476, 0, 0.2901], ["S", "4i", 0.1599, 0, 0.3455], ["S", "4i", 0.1805, 0, 0.8524], ["S", "4i", 0.3692, 0, 0.4874], ["S", "4i", 0.3928, 0, 0.0211], ["O", "4i", 0.0378, 0, 0.1869], ["O", "4i", 0.2268, 0, 0.9443], ["O", "4i", 0.2978, 0, 0.4833], ["O", "4i", 0.4443, 0, 0.1087], ["O", "8j", 0.0218, 0.209, 0.3257], ["O", "8j", 0.1071, 0.2929, 0.0349], ["O", "8j", 0.1081, 0.2926, 0.5521], ["O", "8j", 0.1758, 0.2098, 0.2961], ["O", "8j", 0.1834, 0.2078, 0.7979]], "relaxed_in": "r²SCAN", "starting_structure": "a measured one from the Crystallography Open Database"}, "values": {"band_gap_eV": 5.21, "gap_type": "indirect, but nearly direct", "valence_top_at": "zone-boundary point k = (0.5, 0.5, 0)", "conduction_bottom_at": "Γ", "least_direct_gap_eV": 5.24, "least_direct_gap_at": "Γ", "band_gap_with_spin_orbit_eV": 5.21}, "ground_state": {"method": "r²SCAN", "program": "dft", "energy_above_hull_meV_per_atom": 105, "band_gap_eV": 4.24, "magnetic_order": "none"}, "notes_on_the_results": {"notes": ["Spin–orbit coupling doesn't change the gap in r²SCAN on this structure, and so is taken not to change HSE06's."]}, "run_times": {"this_property": ["HSE06 single point with band energies (54 atoms, 10 k-points, bands at 4 k-points): 2.0 min on 32 vCPUs (Intel Xeon).", "r²SCAN+SOC single point with band energies (54 atoms, 15 k-points, with a search for the band edges over many further k-points): 25 s on 16 vCPUs (AMD EPYC).", "Together these used 72 vCPU-minutes.", "Of these, the runs added for a study of the band edges with spin–orbit coupling (methods run: r²SCAN+SOC) used 6.7 vCPU-minutes.", "A calculation may also rest on runs that weren't added for it."]}}